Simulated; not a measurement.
{"formula": "HoFe2B2", "space_group": "I4/mmm", "property": "magnetic ground state among collinear orders", "method": {"name": "r²SCAN", "program": "our DFT code", "known_error": "On metals of V to Ni other than oxides and halides in our tests, it told rightly whether a magnet has a net moment or is an antiferromagnet in 82 of 96, made strong magnets' net moments 14% too large on average, and gave moments to 13 of 22 that have no magnetic order. Its competing phases and elements may have used one too. Put on one zero, their energies agreed within 0.13 meV per atom in nine of ten, but about one magnetic run in fifty ended in another state."}, "notes": ["The moments are spins alone, and a site's is that within a sphere whose radius is about 0.4 of its atom's shortest bond.", "The polarisation is averaged over about 0.1 eV.", "Moments that are too large can reverse the polarisation's sign, as they do in iron.", "Ho is calculated as trivalent, with its 4f electrons held in the core, so their moment and levels are left out. Its PAW file is pslibrary's, regenerated with an added f projector that was set by agreement with VASP.", "r²SCAN puts the magnetic metals Cr, Fe and Co too low in energy beside many of their compounds, so one that has been made can seem unstable, most of all where that element is among its competing phases.", "In our tests r²SCAN made most magnetic metals' net moments too large, a few by over half. A weak moment can be several times too large, and even a large one may not be real."], "caution": "Some of these results are doubtful; see the notes after them.", "structure": {"cell": {"a": 3.457, "c": 9.667}, "sites": [["Ho", "2a", 0, 0, 0], ["Fe", "4d", 0, 0.5, 0.25], ["B", "4e", 0, 0, 0.3775]], "relaxed_in": "r²SCAN", "starting_structure": "a calculated one from the Materials Project"}, "values": {"magnetic_order_without_4f_moments": "ferromagnetic", "kind_of_order_is_decided_in_this_method": true, "net_moment_without_4f_moments_μB_per_formula_unit": 3.12, "magnetisation_without_4f_moments_T": 0.63, "site_moments_without_4f_moments_μB": {"Ho": -0.06, "Fe": 1.77, "B": -0.15}, "spin_polarisation_at_fermi_level_percent_without_4f_moments": 24, "list_of_orders": [{"order": "parallel spins", "energy_meV_per_magnetic_atom": 0}, {"order": "spins opposed in none of the Fe–Fe pairs at 2.44 Å and all at 4.83 Å", "energy_meV_per_magnetic_atom": 6.6}, {"order": "spins opposed in 1/4 of the Fe–Fe pairs at 2.44 Å and none at 4.83 Å", "energy_meV_per_magnetic_atom": 106}, {"order": "spins opposed in half of the Fe–Fe pairs at 2.44 Å and half at 4.83 Å", "energy_meV_per_magnetic_atom": 139}, {"order": "spins opposed in all of the Fe–Fe pairs at 2.44 Å and none at 4.83 Å", "energy_meV_per_magnetic_atom": 263}]}, "ground_state": {"method": "r²SCAN", "program": "our DFT code", "energy_above_hull_meV_per_atom": 48}, "notes_on_the_results": {"notes": ["By their coarse meshes of k-points, the list's energies can be several meV off.", "This is the lowest state found from 15 collinear starts. The list's distances and energies, per Fe, are from rougher runs with fewer k-points, on the structure relaxed from parallel spins. With the two compared states relaxed and with the full k-points, the best other state lies 5.1 meV per Fe higher. The list leaves out further states, from +154 up."]}}